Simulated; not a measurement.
{"material": "amorphous SiO₂/largely crystalline HfO₂ with an oxide layer of 75% In and 25% La", "family": "dipole layers between amorphous silica and largely crystalline hafnia", "design": {"dopant": "La", "codopant": "In", "share": 75}, "added_cations_1e14_per_cm2": {"In": 5.44, "La": 1.81}, "method": "Learned potentials made this structure. NEP89 quenched the two films, and PET-MAD relaxed them, and then, with every mass set to 25 u, melted the middle of the stack at 5000 K, held it at 3200 K for 4.5 ps, cooled it to 1400 K in 9 ps and then to 100 K, and relaxed it. r²SCAN at 500 eV (PAW, Γ point, dipole correction) then relaxed it for up to 12 steps, towards 0.12 eV/Å. Atoms tagged 0 stayed where the potentials put them, and those tagged 2 moved as one body. The undoped stacks' and crystalline oxides' values were calculated beforehand in the DFT code, with the same PAW files. A threshold shift is the vacuum step of a blank, which is the same stack with a layer of HfO₂, less this stack's.", "check_against_measurements": "This method missed its check: for six elements, differences between mean shifts were 0.32 V off, where 0.25 was allowed and predicting no change gives 0.44. That supports a large change's direction, and not its size. The other quantities are unchecked. No measured shift was compared for In.", "limits": "There is no silicon channel, gate metal or fixed charge, and the layer was put at the interface by hand. The potentials have no explicit long-range electrostatics. PET-MAD's energies favour large dipoles more than r²SCAN's do, so it probably exaggerates differences between layers. The slab's free faces can set its gap. The melt's height is fixed by an assumed volume for each oxide, which the added thickness mostly repeats.", "note": "This is one small glass. Its step scatters from glass to glass by 0.6 to 1.2 V, depending on the layer, so only the mean of many is a prediction. A state's shares are as the DFT code divides it among the atoms, and another division would give other shares.", "zero_of_the_shifts": "The blank only adds HfO₂ to HfO₂, which should shift nothing, yet its vacuum step lies 0.26 ± 0.05 V from that of the stack with no layer, for an unknown cause. So the zero of these shifts is unsure by about that much, and those from the blank were mostly more negative than the measured ones. This layer's mean shift is negative from the blank and positive from the stack with no layer, so the calculation doesn't show which way it moves a threshold.", "threshold_shift_of_all_cells_V": {"mean": -0.252, "standard_error": 0.069, "cells": 127, "mean_from_the_stack_with_no_layer": 0.016}, "r2SCAN": {"vacuum_step_hafnia_less_silica_eV": -1.27, "slab_gap_eV": 2.963, "highest_filled_state_shares": {"Si": 0.03, "O": 0.96, "Hf": 0.0, "In": 0.01, "La": 0.0}, "lowest_empty_state_shares": {"Si": 0.04, "O": 0.55, "Hf": 0.04, "In": 0.35, "La": 0.01}, "threshold_shift_V": -0.135, "largest_force_left_eV_per_angstrom": 0.507, "dopants": {"In": {"effective_coordination_number": 4.44, "oxygen_bond_angstrom": 2.108, "share_of_its_oxygens_on_Si": 0.43, "share_of_its_oxygens_on_Hf": 0.57}, "La": {"effective_coordination_number": 4.35, "oxygen_bond_angstrom": 2.395, "share_of_its_oxygens_on_Si": 0.1, "share_of_its_oxygens_on_Hf": 0.9}}, "Si_O_Si_bridges": 44, "oxygens_on_one_Si": 9, "O_O_bonds": 0}, "structure_from_the_learned_potentials": {"cell_angstrom": [10.5, 10.5, 29.0], "elements": "Si O Si O O Si Si O Si O O O O Si O Si O O O O Si O Si O O Si Si Si O O O O Si O O Si O O O Si O O O Si O Si O O O O O O O Si Si O O O O O O O Si Si Si O Si O O Si O O O Hf O O O Hf Hf O Hf O O O O O O O O O O Hf O O O Hf O O O Hf O O O O O Hf O O O Hf O Hf O Hf Hf O Hf O O O O O Hf Hf O Hf Hf O O O Hf O Hf Hf O O Hf O O O Hf O Hf Hf In O O La O O O La O In O O In O In In In O O O", "tags": "00001100011011111111101000011110101011010100110101001100111000000000110012211121221212212221111111212211222122122122121112221111221221122122211111111111111111111111", "positions_angstrom": [[4.75, 7.036, 8.637], [2.42, 5.132, 5.891], [0.911, 1.338, 6.156], [9.968, 1.146, 5.387], [6.889, 0.71, 12.628], [7.411, 5.731, 9.31], [4.015, 5.354, 6.269], [6.361, 6.863, 8.847], [9.177, 10.267, 5.82], [10.28, 8.036, 9.981], [4.6, 1.629, 11.721], [8.077, 5.046, 7.99], [1.317, 6.756, 14.853], [3.689, 0.933, 10.562], [6.5, 4.884, 10.378], [9.469, 10.291, 14.212], [2.845, 5.1, 10.354], [8.506, 7.844, 12.148], [4.351, 0.92, 9.102], [2.236, 8.542, 9.451], [1.6, 4.756, 9.354], [4.184, 5.686, 7.878], [2.401, 8.902, 11.048], [8.884, 2.545, 8.102], [4.571, 6.675, 5.48], [6.017, 2.934, 6.244], [1.333, 4.062, 6.484], [6.234, 1.745, 11.612], [2.643, 7.456, 11.886], [6.949, 5.496, 13.225], [3.654, 9.891, 11.006], [9.097, 10.41, 7.46], [1.357, 2.83, 11.41], [2.568, 8.235, 5.5], [2.361, 1.839, 10.584], [8.727, 3.839, 7.128], [8.061, 9.461, 14.715], [6.681, 1.394, 10.044], [7.56, 3.459, 6.039], [9.523, 7.094, 11.146], [10.188, 4.301, 6.491], [6.417, 3.24, 12.238], [1.618, 2.688, 5.65], [0.97, 7.788, 8.852], [1.064, 6.166, 8.833], [10.381, 0.342, 11.396], [4.386, 8.223, 7.576], [1.978, 3.627, 12.675], [6.209, 0.022, 7.496], [9.776, 0.622, 9.895], [0.701, 8.116, 7.318], [10.209, 9.089, 5.299], [0.672, 3.822, 10.31], [3.588, 6.258, 11.194], [6.171, 10.5, 5.866], [0.667, 1.459, 7.756], [8.669, 6.125, 10.181], [4.633, 5.475, 12.172], [4.343, 7.218, 10.156], [5.818, 1.536, 5.404], [7.659, 10.104, 5.29], [1.819, 3.884, 8.006], [4.148, 8.184, 5.954], [5.887, 1.155, 8.605], [1.2, 8.951, 6.014], [4.926, 4.071, 5.851], [9.696, 1.158, 8.346], [5.078, 9.391, 5.364], [0.081, 6.222, 11.994], [6.17, 4.828, 11.962], [1.77, 10.483, 6.026], [5.759, 2.565, 7.814], [9.072, 2.833, 19.464], [4.343, 2.565, 23.286], [0.343, 9.569, 21.698], [6.73, 8.522, 17.46], [1.619, 0.884, 19.998], [5.366, 2.857, 19.681], [7.009, 7.815, 22.183], [9.574, 5.661, 18.398], [4.346, 6.064, 23.285], [3.2, 0.816, 23.708], [5.725, 7.287, 15.181], [5.642, 7.814, 23.655], [2.914, 9.939, 13.478], [0.345, 6.067, 21.697], [5.594, 9.568, 21.699], [8.424, 9.896, 18.686], [0.39, 4.315, 23.652], [8.119, 2.565, 21.894], [8.122, 6.066, 21.892], [6.498, 9.487, 19.278], [10.305, 1.125, 17.795], [8.748, 3.186, 16.878], [6.484, 2.741, 18.017], [5.182, 1.277, 17.012], [7.138, 0.758, 16.684], [5.16, 2.264, 15.126], [8.45, 4.316, 23.705], [0.669, 6.122, 19.545], [5.591, 2.567, 21.699], [3.202, 7.816, 23.707], [9.462, 10.284, 12.606], [6.823, 7.688, 20.089], [0.34, 2.564, 21.695], [9.595, 2.564, 23.282], [3.199, 4.316, 23.71], [4.861, 10.143, 18.222], [5.641, 4.314, 23.655], [9.598, 9.565, 23.286], [3.937, 2.318, 18.293], [9.594, 6.064, 23.283], [0.393, 0.817, 23.655], [4.866, 8.448, 16.64], [1.758, 4.316, 22.182], [2.872, 9.566, 21.895], [0.557, 2.439, 19.472], [5.594, 6.065, 21.698], [1.678, 5.882, 17.803], [1.596, 7.775, 20.018], [0.199, 4.389, 15.317], [8.452, 0.818, 23.71], [4.345, 9.566, 23.284], [7.008, 0.816, 22.184], [4.475, 7.358, 18.375], [8.303, 1.353, 18.216], [0.108, 6.22, 16.377], [6.601, 5.549, 17.738], [2.869, 2.566, 21.897], [2.872, 6.065, 21.895], [2.928, 4.252, 17.913], [5.642, 0.817, 23.657], [1.758, 0.815, 22.18], [0.142, 2.42, 16.024], [1.478, 4.3, 20.012], [8.12, 9.566, 21.902], [1.76, 7.816, 22.181], [6.808, 4.34, 20.057], [8.451, 7.813, 23.709], [0.392, 7.817, 23.654], [7.008, 4.316, 22.181], [3.872, 4.658, 16.309], [5.6, 6.185, 19.415], [8.098, 4.337, 18.347], [6.771, 0.724, 14.611], [0.244, 1.815, 11.983], [4.959, 10.28, 15.554], [1.614, 9.505, 18.469], [1.854, 1.746, 15.386], [9.295, 1.288, 14.83], [2.836, 8.812, 16.58], [5.868, 4.933, 15.507], [0.02, 8.0, 17.508], [7.603, 7.41, 13.908], [1.238, 3.18, 17.694], [4.257, 4.588, 19.474], [0.936, 5.193, 13.473], [6.743, 0.992, 19.906], [3.471, 1.177, 14.288], [8.673, 8.693, 16.809], [1.932, 8.729, 14.707], [8.804, 6.833, 15.621], [1.109, 9.787, 11.436], [0.053, 9.482, 15.067]]}, "structure_after_r2SCAN": {"cell_angstrom": [10.5, 10.5, 29.0], "elements": "Si O Si O O Si Si O Si O O O O Si O Si O O O O Si O Si O O Si Si Si O O O O Si O O Si O O O Si O O O Si O Si O O O O O O O Si Si O O O O O O O Si Si Si O Si O O Si O O O Hf O O O Hf Hf O Hf O O O O O O O O O O Hf O O O Hf O O O Hf O O O O O Hf O O O Hf O Hf O Hf Hf O Hf O O O O O Hf Hf O Hf Hf O O O Hf O Hf Hf O O Hf O O O Hf O Hf Hf In O O La O O O La O In O O In O In In In O O O", "tags": "00001100011011111111101000011110101011010100110101001100111000000000110012211121221212212221111111212211222122122122121112221111221221122122211111111111111111111111", "positions_angstrom": [[4.75, 7.036, 8.637], [2.42, 5.132, 5.891], [0.911, 1.338, 6.156], [9.968, 1.146, 5.387], [6.86, 0.559, 12.457], [7.384, 5.701, 9.277], [4.015, 5.354, 6.269], [6.361, 6.863, 8.847], [9.177, 10.267, 5.82], [10.114, 8.086, 9.784], [4.519, 1.518, 11.698], [8.077, 5.046, 7.99], [1.281, 6.554, 14.591], [3.644, 0.874, 10.438], [6.443, 4.752, 10.226], [9.397, 10.086, 14.081], [2.797, 5.107, 10.326], [8.342, 7.908, 11.93], [4.326, 0.978, 9.014], [2.217, 8.333, 9.651], [1.551, 4.77, 9.332], [4.184, 5.686, 7.878], [2.45, 8.91, 11.274], [8.884, 2.545, 8.102], [4.571, 6.675, 5.48], [6.017, 2.934, 6.244], [1.333, 4.062, 6.484], [6.177, 1.654, 11.551], [2.73, 7.349, 11.985], [7.027, 5.386, 12.989], [3.703, 9.829, 10.798], [9.097, 10.41, 7.46], [1.333, 2.758, 11.324], [2.568, 8.235, 5.5], [2.313, 1.765, 10.488], [8.727, 3.839, 7.128], [7.987, 9.298, 14.542], [6.658, 1.36, 10.017], [7.56, 3.459, 6.039], [9.429, 7.179, 10.987], [10.188, 4.301, 6.491], [6.366, 3.138, 12.158], [1.618, 2.688, 5.65], [0.97, 7.788, 8.852], [0.958, 6.145, 8.806], [10.347, 0.308, 11.327], [4.386, 8.223, 7.576], [2.021, 3.552, 12.548], [6.209, 0.022, 7.496], [9.699, 0.663, 9.882], [0.701, 8.116, 7.318], [10.209, 9.089, 5.299], [0.633, 3.808, 10.292], [3.607, 6.208, 11.178], [6.171, 10.5, 5.866], [0.667, 1.459, 7.756], [8.625, 6.012, 10.209], [4.639, 5.332, 12.108], [4.404, 7.161, 10.18], [5.818, 1.536, 5.404], [7.659, 10.104, 5.29], [1.819, 3.884, 8.006], [4.148, 8.184, 5.954], [5.887, 1.155, 8.605], [1.2, 8.951, 6.014], [4.926, 4.071, 5.851], [9.696, 1.158, 8.346], [5.078, 9.391, 5.364], [0.094, 6.474, 11.861], [6.16, 4.714, 11.806], [1.77, 10.483, 6.026], [5.759, 2.565, 7.814], [8.993, 2.722, 19.008], [4.336, 2.625, 22.8], [0.336, 9.628, 21.211], [6.594, 8.488, 17.061], [1.59, 0.955, 19.541], [5.323, 2.866, 19.222], [7.002, 7.874, 21.697], [9.591, 5.371, 17.943], [4.338, 6.123, 22.798], [3.193, 0.875, 23.221], [5.612, 7.192, 14.786], [5.635, 7.873, 23.169], [2.755, 9.604, 12.993], [0.338, 6.127, 21.211], [5.586, 9.627, 21.213], [8.377, 9.826, 18.26], [0.383, 4.374, 23.166], [8.112, 2.624, 21.408], [8.114, 6.125, 21.406], [6.371, 9.538, 18.827], [10.326, 1.047, 17.393], [8.694, 3.002, 16.43], [6.327, 2.774, 17.493], [4.975, 1.265, 16.622], [6.895, 0.633, 16.449], [5.042, 2.175, 14.766], [8.442, 4.375, 23.219], [0.591, 6.273, 19.042], [5.583, 2.626, 21.212], [3.194, 7.876, 23.22], [9.449, 10.167, 12.49], [6.761, 7.74, 19.608], [0.333, 2.624, 21.208], [9.588, 2.624, 22.796], [3.192, 4.375, 23.224], [4.676, 10.075, 17.796], [5.634, 4.374, 23.169], [9.59, 9.624, 22.799], [3.817, 2.291, 17.959], [9.587, 6.124, 22.796], [0.386, 0.876, 23.168], [4.756, 8.345, 16.235], [1.751, 4.375, 21.695], [2.864, 9.626, 21.409], [0.498, 2.493, 19.037], [5.586, 6.124, 21.212], [1.648, 5.868, 17.366], [1.652, 7.832, 19.567], [0.092, 4.218, 14.894], [8.444, 0.877, 23.224], [4.338, 9.625, 22.798], [7.001, 0.875, 21.698], [4.362, 7.196, 17.887], [8.306, 1.264, 17.746], [0.041, 5.954, 16.009], [6.614, 5.533, 17.247], [2.861, 2.626, 21.41], [2.865, 6.124, 21.409], [2.856, 4.271, 17.584], [5.634, 0.876, 23.17], [1.75, 0.874, 21.694], [0.167, 2.27, 15.62], [1.435, 4.356, 19.519], [8.113, 9.625, 21.415], [1.753, 7.875, 21.695], [6.806, 4.348, 19.573], [8.444, 7.872, 23.223], [0.385, 7.876, 23.167], [7.0, 4.375, 21.695], [3.754, 4.562, 15.931], [5.625, 6.182, 18.926], [8.019, 4.218, 17.853], [6.728, 0.568, 14.414], [0.23, 1.766, 11.957], [4.796, 10.198, 15.1], [1.516, 9.563, 18.054], [1.818, 1.451, 14.926], [9.198, 1.081, 14.681], [2.735, 8.752, 16.192], [5.728, 4.752, 15.089], [-0.094, 7.737, 17.461], [7.508, 7.322, 13.673], [1.216, 3.142, 17.216], [4.263, 4.6, 19.065], [0.865, 5.132, 13.107], [6.69, 1.021, 19.415], [3.456, 0.926, 13.803], [8.605, 8.428, 16.616], [1.819, 8.499, 14.384], [8.781, 6.7, 15.339], [1.071, 9.793, 11.239], [-0.014, 9.275, 14.934]]}, "run_times": ["melt and quench of 2 cells with the learned potential PET-MAD, 64 runs (164 atoms): 2,007 to 5,425 s each on 4 vCPUs (AMD EPYC, Intel Xeon).", "r²SCAN relaxation, 127 runs (164 atoms): 134 to 1,088 s each on 16 vCPUs (AMD EPYC, Intel Xeon).", "HSE06 single point, 4 runs (164 atoms): 428 to 749 s each on 16 vCPUs (AMD EPYC)."]}